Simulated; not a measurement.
{"material": "amorphous Zr₀.₈Ta₀.₂O₂.₁ on 4H-SiC", "family": "amorphous insulators on GaN and silicon carbide", "design": {"channel": "4H-SiC", "host": "Zr", "guest": "Ta", "share": 0.2, "nitrogen": 0}, "what": "one cell of amorphous Zr₀.₈Ta₀.₂O₂.₁", "formula": "Ta6Zr24O63", "method": "Quenched from the melt with the learned potential PET-MAD, which also gave the vibrations, and relaxed with its cell in r²SCAN (our DFT code). The gap with vibrations is from one snapshot, so its difference from the gap at rest is noisy. A gap is at Γ. It passes over one filled level for every 20 anions, and up to as many empty ones that are spread over fewer than ten atoms. The optical permittivity is from r²SCAN in VASP.", "check_against_measurements": {"summary": "Barriers for holes were compared with 18 photoemission values from three groups, mostly of simple oxides on GaN. A change of insulator within one group's values was 0.63 eV off, against 1.03 eV for predicting no change, but among the metal oxides alone it was hardly better than predicting no change. Barriers for electrons failed the same check (1.6 eV off, no better than no change), and oxynitrides, the interface's own dipole and the other properties are unchecked.", "properties": {"barrier for holes": {"bar": "missed, with an error in a change of 0.63 eV, where 0.5 was allowed and predicting no change gives 1.03", "least_change_taken_as_resolved": "0.65 eV"}}, "failed": {"barrier for electrons": "an error in a change of 1.63 eV, against a bar of 0.50 and 1.60 for predicting no change"}}, "known_limit": "Against 12 measured cases on GaN and SiC, ten of this method's conduction edges were within about 0.8 eV, as often high as low. MgO's was about 3 eV too low, and that of an oxide of Al and Ti 1.5 eV too high. So a change in the barrier for electrons between insulators was no better than predicting none.", "caveats": ["By our own rule, a cell is partly crystallised if its cations' strongest Bragg peak is over half a perfect crystal's. Glassy ones have 0.15 to 0.4 of it, and some lie between.", "The hybrid's gaps of these glasses can miss those of real films by about 2 eV either way. Silica's is 9.9 eV against a measured 8.9 (Afanas'ev and Stesmans, 2000), and MgO's barriers on GaN are 2.3 eV for holes and 0.1 for electrons, against a measured 1.2 and 2.8 (Supardan and colleagues, 2019)."], "quench_ps": 14.1, "partly_crystallised": false, "density_g_cm3": 5.793, "optical_permittivity_zz": 4.397, "gap_ev": {"r2scan": 3.882, "hse06": 4.97, "dielectric_dependent_pbe0": 5.525, "dielectric_dependent_pbe0_with_vibrations": 5.203}, "cations": {"Ta": {"anions_around": 6.667, "median_bond_angstrom": 2.033}, "Zr": {"anions_around": 6.458, "median_bond_angstrom": 2.143}}, "largest_force_left_ev_angstrom": 0.055, "structure_from_learned_potential": {"lattice_angstrom": [[10.784, 0.0, 0.0], [0.0, 10.784, 0.0], [0.0, 0.0, 10.784]], "sites_fractional": [["O", 0.4962, 0.237, 0.3806], ["O", 0.1465, 0.4316, 0.4259], ["O", 0.8102, 0.8788, 0.9627], ["Zr", 0.6011, 0.5019, 0.8199], ["Zr", 0.3401, 0.3709, 0.4276], ["Zr", 0.3253, 0.3897, 0.749], ["O", 0.1998, 0.5008, 0.6667], ["O", 0.9812, 0.5893, 0.7676], ["Zr", 0.5474, 0.629, 0.5183], ["O", 0.472, 0.0713, 0.5839], ["O", 0.22, 0.4762, 0.9047], ["Zr", 0.0099, 0.2691, 0.1315], ["Zr", 0.9529, 0.5939, 0.1807], ["Zr", 0.8891, 0.1068, 0.6706], ["O", 0.4066, 0.2198, 0.0664], ["O", 0.7177, 0.8656, 0.3369], ["O", 0.4268, 0.5751, 0.1084], ["Zr", 0.131, 0.6015, 0.5218], ["O", 0.9784, 0.9517, 0.3419], ["O", 0.9214, 0.2424, 0.7915], ["Ta", 0.6415, 0.9821, 0.957], ["O", 0.9573, 0.4245, 0.253], ["O", 0.502, 0.6875, 0.3039], ["O", 0.9382, 0.1223, 0.0326], ["O", 0.9232, 0.6542, 0.0067], ["O", 0.4763, 0.6039, 0.7068], ["O", 0.1121, 0.8118, 0.8719], ["Ta", 0.3199, 0.618, 0.2626], ["O", 0.7298, 0.7046, 0.5278], ["O", 0.1754, 0.3053, 0.0873], ["O", 0.6173, 0.8009, 0.05], ["O", 0.2151, 0.7319, 0.6618], ["O", 0.3504, 0.5658, 0.4501], ["O", 0.2172, 0.9949, 0.3163], ["O", 0.6701, 0.1694, 0.0128], ["Zr", 0.6297, 0.3275, 0.5087], ["Zr", 0.8422, 0.604, 0.6451], ["Ta", 0.7535, 0.694, 0.9887], ["O", 0.7378, 0.6511, 0.8129], ["O", 0.4209, 0.9424, 0.0102], ["O", 0.9958, 0.9788, 0.5674], ["Zr", 0.4228, 0.7909, 0.7386], ["O", 0.2733, 0.224, 0.7919], ["Zr", 0.6149, 0.0303, 0.6793], ["Zr", 0.9912, 0.955, 0.9649], ["O", 0.9933, 0.2191, 0.5445], ["O", 0.365, 0.4287, 0.2536], ["O", 0.9513, 0.4971, 0.5291], ["O", 0.6404, 0.0081, 0.1356], ["O", 0.1925, 0.0185, 0.9883], ["O", 0.2297, 0.9939, 0.55], ["Zr", 0.574, 0.858, 0.2352], ["Ta", 0.8048, 0.2492, 0.9206], ["O", 0.5822, 0.8735, 0.8046], ["O", 0.7955, 0.3288, 0.4212], ["O", 0.4786, 0.8006, 0.5632], ["O", 0.5246, 0.0894, 0.8493], ["O", 0.6218, 0.3472, 0.1801], ["O", 0.9771, 0.7317, 0.5643], ["O", 0.7675, 0.9572, 0.5935], ["O", 0.0835, 0.842, 0.0925], ["Ta", 0.9674, 0.3519, 0.4239], ["O", 0.7589, 0.6248, 0.1757], ["O", 0.7583, 0.0664, 0.8283], ["Zr", 0.1177, 0.8442, 0.2717], ["O", 0.8826, 0.3629, 0.0281], ["O", 0.0181, 0.2092, 0.3096], ["O", 0.6765, 0.4868, 0.6251], ["O", 0.6401, 0.5512, 0.997], ["O", 0.327, 0.7171, 0.9013], ["O", 0.2502, 0.2074, 0.4357], ["Zr", 0.3213, 0.4174, 0.0531], ["O", 0.179, 0.567, 0.1651], ["Zr", 0.5939, 0.5246, 0.199], ["O", 0.0124, 0.0106, 0.7906], ["Zr", 0.1409, 0.9075, 0.6881], ["O", 0.3013, 0.7869, 0.1707], ["O", 0.6995, 0.3512, 0.8311], ["O", 0.4463, 0.4112, 0.8914], ["O", 0.2003, 0.7111, 0.3764], ["Zr", 0.5498, 0.1799, 0.1764], ["Zr", 0.3736, 0.0656, 0.4326], ["Zr", 0.8563, 0.8497, 0.4618], ["Zr", 0.0903, 0.0801, 0.4349], ["O", 0.966, 0.7157, 0.3098], ["Ta", 0.2684, 0.8502, 0.0041], ["O", 0.442, 0.3639, 0.595], ["O", 0.7073, 0.1913, 0.6155], ["O", 0.4754, 0.0098, 0.2878], ["O", 0.589, 0.4842, 0.3948], ["Zr", 0.1471, 0.6266, 0.8207], ["O", 0.3077, 0.9413, 0.7853], ["Zr", 0.3476, 0.1063, 0.9124]]}, "structure_after_r2scan": {"lattice_angstrom": [[10.454, -0.242, -0.201], [-0.242, 10.905, -0.131], [-0.201, -0.131, 10.781]], "sites_fractional": [["O", 0.4909, 0.2423, 0.3766], ["O", 0.1456, 0.4307, 0.4325], ["O", 0.8118, 0.8792, 0.9663], ["Zr", 0.6065, 0.4964, 0.8162], ["Zr", 0.344, 0.3751, 0.4214], ["Zr", 0.3142, 0.384, 0.7446], ["O", 0.1919, 0.5021, 0.6706], ["O", 0.9763, 0.5681, 0.7853], ["Zr", 0.5532, 0.628, 0.5204], ["O", 0.4765, 0.0777, 0.5745], ["O", 0.2383, 0.4766, 0.9083], ["Zr", 0.0138, 0.2711, 0.131], ["Zr", 0.9518, 0.5932, 0.1961], ["Zr", 0.8882, 0.1032, 0.668], ["O", 0.398, 0.2022, 0.0489], ["O", 0.7019, 0.8733, 0.3432], ["O", 0.423, 0.5785, 0.1166], ["Zr", 0.1414, 0.6061, 0.5198], ["O", 0.9746, 0.9436, 0.3292], ["O", 0.9323, 0.2384, 0.7922], ["Ta", 0.6426, 0.981, 0.9593], ["O", 0.9533, 0.4222, 0.2549], ["O", 0.506, 0.6909, 0.3175], ["O", 0.9463, 0.1221, 0.0279], ["O", 0.9252, 0.6581, 0.0227], ["O", 0.4778, 0.5992, 0.7068], ["O", 0.1145, 0.8057, 0.8712], ["Ta", 0.3188, 0.6268, 0.2706], ["O", 0.7387, 0.696, 0.5182], ["O", 0.1818, 0.3164, 0.0839], ["O", 0.6165, 0.7972, 0.0579], ["O", 0.2292, 0.7244, 0.6674], ["O", 0.347, 0.5693, 0.4568], ["O", 0.2125, 0.0051, 0.3061], ["O", 0.6669, 0.173, 0.0129], ["Zr", 0.627, 0.3151, 0.5212], ["Zr", 0.8527, 0.6069, 0.6519], ["Ta", 0.7548, 0.6981, 0.9922], ["O", 0.7425, 0.6546, 0.8152], ["O", 0.4374, 0.9513, 0.0104], ["O", 0.9859, 0.982, 0.5551], ["Zr", 0.4188, 0.7763, 0.7429], ["O", 0.2594, 0.2169, 0.7754], ["Zr", 0.6066, 0.0002, 0.672], ["Zr", 0.0004, 0.9575, 0.9592], ["O", 0.9889, 0.2206, 0.5409], ["O", 0.322, 0.4451, 0.2515], ["O", 0.9518, 0.5058, 0.5263], ["O", 0.6534, 0.0114, 0.1402], ["O", 0.2024, 0.0173, 0.9786], ["O", 0.2224, 0.9865, 0.539], ["Zr", 0.5559, 0.8667, 0.2244], ["Ta", 0.8056, 0.2441, 0.9108], ["O", 0.5823, 0.8658, 0.8187], ["O", 0.7833, 0.3309, 0.4205], ["O", 0.5047, 0.8105, 0.5834], ["O", 0.5305, 0.0827, 0.8355], ["O", 0.5523, 0.3633, 0.1548], ["O", 0.9948, 0.7439, 0.5925], ["O", 0.7664, 0.9411, 0.6013], ["O", 0.0972, 0.8529, 0.0928], ["Ta", 0.9641, 0.3524, 0.4267], ["O", 0.7583, 0.631, 0.1862], ["O", 0.763, 0.062, 0.8302], ["Zr", 0.1228, 0.8405, 0.2748], ["O", 0.884, 0.3587, 0.0261], ["O", 0.0092, 0.2117, 0.3079], ["O", 0.6813, 0.4883, 0.6238], ["O", 0.6382, 0.5531, 0.9948], ["O", 0.3326, 0.72, 0.9135], ["O", 0.2472, 0.212, 0.4394], ["Zr", 0.3515, 0.3982, 0.0519], ["O", 0.1513, 0.6212, 0.1884], ["Zr", 0.5903, 0.5363, 0.2082], ["O", 0.0173, 0.0005, 0.7821], ["Zr", 0.1302, 0.8938, 0.6731], ["O", 0.3279, 0.7997, 0.1774], ["O", 0.7031, 0.3455, 0.82], ["O", 0.4547, 0.3938, 0.8802], ["O", 0.2246, 0.7341, 0.3939], ["Zr", 0.5435, 0.1748, 0.1653], ["Zr", 0.3696, 0.0743, 0.4249], ["Zr", 0.8512, 0.8471, 0.4544], ["Zr", 0.0818, 0.082, 0.4274], ["O", 0.9722, 0.7107, 0.3393], ["Ta", 0.2743, 0.8543, 0.0083], ["O", 0.4391, 0.3646, 0.5976], ["O", 0.7105, 0.1759, 0.6096], ["O", 0.4708, 0.0242, 0.2757], ["O", 0.5686, 0.4781, 0.3959], ["Zr", 0.1518, 0.618, 0.8275], ["O", 0.3112, 0.9339, 0.7754], ["Zr", 0.3484, 0.0993, 0.8811]]}, "run_times": ["r²SCAN and HSE06 on the channel's crystal in our DFT code (8 atoms): 8 s on 16 vCPUs (Intel Xeon).", "melt, quench and vibrations of the glass with PET-MAD, 6 runs (93 atoms): 1,764 to 1,951 s each on 4 vCPUs (AMD EPYC).", "r²SCAN relaxation of the glass in our DFT code, 6 runs (93 atoms): 109 to 373 s each on 16 vCPUs (AMD EPYC, Intel Xeon).", "levels of the glass in our DFT code, once with HSE06 and twice with dielectric-dependent PBE0, 6 runs (93 atoms): 173 to 375 s each on 16 vCPUs (AMD EPYC).", "melt and quench of the insulator on the channel with PET-MAD, 10 runs (273 atoms): 661 to 1,506 s each on 16 vCPUs (AMD EPYC, Intel Xeon).", "r²SCAN relaxation of the stack in our DFT code, 10 runs (369 atoms): 159 to 1,036 s each on 16 vCPUs (AMD EPYC, Intel Xeon)."]}